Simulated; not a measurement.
{"formula": "Sr6Ir5O15", "space_group": "R32", "property": "Mössbauer parameters", "of": {"nucleus": "193Ir"}, "method": {"name": "r²SCAN", "program": "dft", "known_error": "These runs use the DFT code's usual PAW data, as the ground state did."}, "notes": ["The hyperfine field rests on the calculated magnetic order, leaves out its orbital and dipolar parts, which can be as large, and isn't given as a value. It has hardly been tested at this nucleus, and may be several times off.", "Spin–orbit coupling is left out, which can move the gradients at and beside Ir. In our tests it moved some heavy elements' by next to nothing, and Bi's in Bi₂Se₃ by over half.", "The gradients are those of the magnetic state, whose order, uneven filling of the orbitals or slight distortion can give a site a gradient or an asymmetry that the structure's symmetry forbids.", "The gradient at Ir depends on how its open d shell is filled, which spin–orbit coupling, left out here, can change. In our tests on four salts of Fe with nearly degenerate d orbitals, the splittings were mostly 1.6 to 3 times too large.", "The remaining notes are on the crystal's structure and ground state.", "The magnetic orders were compared without spin–orbit coupling, which is strong on Ir, and can change which is lowest.", "r²SCAN can choose the wrong magnetic order, or give one to a crystal that really has none."], "caution": "The crystal's structure or ground state is in some doubt; see the notes after the results.", "values": {"sites": {"Ir1": {"isomer_shift_mm_per_s": -1.05, "quadrupole_splitting_mm_per_s": 1.61, "Vzz_1e21_V_per_m2": 9.5, "asymmetry": 0.8, "Vzz_axis": "at 15° to its shortest bond (to O)", "contact_hyperfine_field_T": null}, "Ir2": {"isomer_shift_mm_per_s": -1.27, "quadrupole_splitting_mm_per_s": 2.66, "Vzz_1e21_V_per_m2": 17.2, "asymmetry": 0.12, "Vzz_axis": "along c", "contact_hyperfine_field_T": null}, "Ir3": {"isomer_shift_mm_per_s": -1.1, "quadrupole_splitting_mm_per_s": 4.68, "Vzz_1e21_V_per_m2": 30.3, "asymmetry": 0.01, "Vzz_axis": "along c", "contact_hyperfine_field_T": null}}, "mean_isomer_shift_mm_per_s": -1.16}, "structure": {"cell": {"a": 9.604, "c": 13.398}, "sites": [["Sr", "9d", 0.6459, 0, 0], ["Sr", "9e", 0.3245, 0, 0.5], ["Ir", "3a", 0, 0, 0], ["Ir", "6c", 0, 0, 0.2113], ["Ir", "6c", 0, 0, 0.4061], ["O", "9e", 0.8317, 0, 0.5], ["O", "18f", 0.016, 0.1747, 0.6879], ["O", "18f", 0.038, 0.8705, 0.1086]], "relaxed_in": "r²SCAN", "starting_structure": "a guess, made by putting other elements into another crystal's structure, and relaxing or resizing it with learned potentials"}, "ground_state": {"method": "r²SCAN", "program": "dft", "energy_above_hull_meV_per_atom": 46, "magnetic_order": "ferromagnetic", "kind_of_order_is_decided_in_this_method": false}, "notes_on_the_results": {"notes": ["The parameters are for atoms at rest. Velocities are for the γ ray of 73 keV. The splitting has the sign of eQVzz, for the ground level's tabulated quadrupole moment Q of +751 mb (Stone, IAEA, INDC(NDS)-0833, 2021). A site's number counts its element's sites in the structure's order.", "At Ir1 the calculation gives a contact hyperfine field of −16.3 T, counted as positive along the crystal's net spin moment.", "At Ir2 the calculation gives a contact hyperfine field of −3.3 T, counted as positive along the crystal's net spin moment.", "At Ir3 the calculation gives a contact hyperfine field of +0.1 T, counted as positive along the crystal's net spin moment.", "By Löwdin's projections in the DFT code, Ir1's d orbitals hold 7.12 electrons, and dxy + dx²−y² − (dxz + dyz)/2 − dz² is +0.31, with z along the axis of Vzz; Ir2's d orbitals hold 7.25 electrons, and dxy + dx²−y² − (dxz + dyz)/2 − dz² is +0.46, with z along the axis of Vzz; Ir3's d orbitals hold 7.18 electrons, and dxy + dx²−y² − (dxz + dyz)/2 − dz² is +0.48, with z along the axis of Vzz. These counts move charge from anions to cations, so they compare only between sites with like neighbours, and to about 0.03 electron. A positive imbalance makes Vzz more positive, but uneven p orbitals, which aren't counted, often outweigh it.", "The isomer shift is against Ir metal, from the density at the nucleus by a straight line that is fitted to the measured shifts of 7 sites. So few sites make the known error itself unsure, and five of them are complex ions, which we calculated in salts of our own choice.", "The remaining notes are on the crystal's structure and ground state.", "The magnetic order is undecided, since the lowest states are too close to rank with confidence. The spins lie 7.1 Å or more apart and hardly couple, so they would be paramagnetic at all but the lowest temperatures.", "A distortion to a lower symmetry strains the crystal by up to 0.2% and shifts atoms by up to 0.05 Å, which is averaged out in the structure that is given.", "Without a U, the gap in r²SCAN of a compound with moments on an open d shell can be several times too narrow.", "We don't give the band gap with spin–orbit coupling, which is in doubt."]}, "run_times": {"this_property": ["r²SCAN single point with electric field gradients (26 atoms, 120 k-points, spin-polarised): 65 s on 16 vCPUs (Intel Xeon).", "r²SCAN single point (26 atoms, 120 k-points, spin-polarised): 84 s on 16 vCPUs (AMD EPYC).", "Together these used 40 vCPU-minutes."]}}